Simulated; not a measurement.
{"formula": "Ti3BBi", "space_group": "P6_3/mmc", "property": "Bader charges", "method": {"name": "r²SCAN, with Bader's analysis of the density", "program": "our DFT code", "known_error": "In our tests on over 100 crystals, our DFT code's and VASP's mean charges of an element differed by 0.01 e in the median, and by about 0.3 e at most, in perchlorates, where our DFT code's match a calculation with all the electrons."}, "notes": ["A Bader charge is not an oxidation state: in a salt it's usually smaller, and in an alloy it also counts how the atoms share the space.", "Our own script averages the atoms' charges, and gives any maximum of the density on a bond between two like atoms of a non-metal or metalloid to those atoms.", "Electrons between the atoms, as in an electride, count as an atom's unless the density has a maximum there.", "The values leave out spin–orbit coupling."], "structure": {"cell": {"a": 6.088, "c": 5.049}, "sites": [["Ti", "6h", 0.8326, 0.6652, 0.25], ["B", "2a", 0, 0, 0], ["Bi", "2c", "1/3", "2/3", 0.25]], "relaxed_in": "r²SCAN", "starting_structure": "a calculated one from the Alexandria database"}, "values": {"mean_charges_e": {"Ti": 1.09, "B": -1.87, "Bi": -1.41}, "mean_basin_volumes_Å3": {"Ti": 12.0, "B": 13.7, "Bi": 31.3}}, "ground_state": {"method": "r²SCAN", "program": "our DFT code", "energy_above_hull_meV_per_atom": 103, "magnetic_order": "none"}, "run_times": {"this_property": ["Our DFT code, r²SCAN single point with Bader charges (10 atoms, 640 k-points): 46 s on 4 vCPUs (Intel Xeon)."]}}